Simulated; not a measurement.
{"title": "The binding of Mo–O pairs in Al", "host": {"structure": "face-centred cubic", "space_group": "Fm-3m (225)", "sites_in_the_supercell": 108, "its_shortest_side_Å": 12.0}, "method": "Plane-wave PAW DFT in VASP 6.6.1, at 0 K and with no zero-point energy, in one periodic supercell of the ideal crystal. The learned potential PET-MAD proposed starts, and r²SCAN relaxed them. PBEsol and RPBE are single points on those structures, scaled to each one's own volume, and might themselves prefer others. r²SCAN is corrected to a denser k-mesh, on which the other two ran self-consistently. All three share r²SCAN's correction for elastic images. Relaxations were at a fixed lattice, at 420 eV on a 2×2×2 shifted mesh. The pairs' began shaken, and any symmetry that they nearly ended with was then made exact. The guests' values are from final single points at 500 eV, on a 4×4×4 shifted mesh in r²SCAN, with Gaussian smearing of 0.2 eV extrapolated to none. The denser mesh is 6×6×6 shifted, with r²SCAN's density held, so VASP warns of its stress and forces, which aren't used. For the binding at 2.19, 3.44 and 4.31 Å, the pair and its lone guests were relaxed further, on forces corrected to those final settings, wherever that lowered them. The potential relaxed 35 placings of the pair, and r²SCAN 3 of those: the nearest few, and the potential's lowest. So a lower form, or a bound one further apart, can have been missed. Sites are compared without the correction for images, with a replaced atom going to the bulk. Alone, Mo was first relaxed without spin, and then given a starting moment in the final point. No lone moment over 0.15 μB lasted, and the pairs ran without spin. A run with spin began with a few cycles of PBEsol+U, which aren't meant to converge, so that its moments started full. No value has a U.", "definitions": "A binding energy is the total energy of the two lone guests' cells, less that of the pair's cell and the perfect one, so it's positive where they attract. It's corrected for each cell's elastic energy with its periodic images, by point dipoles in an anisotropic continuum, from r²SCAN's stresses and stiffness in all three methods. Each guest is on the site that r²SCAN found lowest for it alone, of those listed as tried, and may shift in a pair. Only the lowest place of each sort is given, and another, such as a second kind of void, can lie within 0.03 eV. The host lacks only the atoms that the guests replace. No further vacancy, antisite or third guest takes part, and nothing precipitates, though any of those may lie far lower. Spins are collinear, with no spin–orbit coupling. A relaxation volume is that by which the free crystal would swell, and a moment is that in the atom's own sphere. A guest's neighbours are the host's atoms up to 0.35 Å beyond its nearest. A lone guest's offset of under 0.1 Å from its site may only be left from a shaken start.", "lab_check": "Pairs of a substitutional and an interstitial guest missed our mark against measurements. For O with Ti, V and Ta in Nb, r²SCAN binds too weakly by 0.19, 0.14 and 0.24 eV (27, 25 and 80%), so its mean error is 37% of their mean binding, where the mark was 30%. The signs and the order are right. Those measurements (Lauf and Altstetter, Acta Metall. 27, 1979) rest on a model of trapping in alloys of a few per cent. No other host, and no interstitial but O, was checked.", "known_errors": "The cell's size is probably the largest error. Going from 108 to 256 atoms moved r²SCAN's binding energy of the closest pair by 0.004 eV (2%) for Al–Al in Cu and 0.005 (10%) for Cu–Cu in Al, but by 0.08 (48%) for Ti–O in Al, whose greatest fell by 0.06 (60%). So one of under about 0.1 eV may be the cell's, even where the methods agree. Relaxing at the coarser settings can leave 0.02 eV, which is 20% of a weak binding of 0.1 eV. In five cases, denser meshes moved r²SCAN's by up to 0.024 eV (at most 14% of a case's largest), and the other two methods', with the shared correction, by up to 0.04 (at most 42%). In two, a higher cutoff with harder datasets moved them by up to 0.008 eV (5%). Those tests moved a lone guest's relaxation volume by up to 1.3 Å³ (20%). A harder search with the same potential, from another seed, found no lower pair in 6 of 6 cases. All these tests were in Al or Cu, but for one of the self-consistent mesh in Mo. Halving the smearing moves a binding energy by 0.005 eV on average (5% of a weak one), and by up to 0.025. No second code has repeated these values.", "host's_volume_per_atom_Å³": {"r²SCAN": 15.85, "PBEsol": 16.19, "RPBE": 16.76}, "lone_guests_in_r²SCAN": {"Mo": {"site": "in place of Al", "neighbours_Å": "12 Al at 2.76", "off_its_site_Å": 0.0, "Bader_charge": -2.17, "moment_μB": 0.0, "relaxation_volume_Å³": -3.2, "principal_elastic_dipoles_eV": [-1.9, -1.9, -1.9]}, "O": {"site": "between the sites", "other_sites_tried_eV_above_it": {"off-centre in a vacancy of Al": 0.64}, "neighbours_Å": "4 Al at 1.86", "Bader_charge": -1.86, "relaxation_volume_Å³": 8.7, "principal_elastic_dipoles_eV": [5.0, 5.0, 5.0]}}, "pairs": [{"distance_Å": 2.19, "binding_energy_eV": {"r²SCAN": -0.706, "PBEsol": -0.67, "RPBE": -0.657}, "of_which_the_corrections_eV": {"for_images": -0.002, "r²SCAN's_to_the_densest_mesh": 0.091}, "r²SCAN": {"shared_neighbours": 0, "change_in_relaxation_volume_Å³": 3.0, "host's_largest_move_Å": 0.14, "Mo": {"neighbours_Å": "3 Al at 2.64, 6 Al at 2.77", "off_its_site_Å": 0.25, "Bader_charge": -1.97}, "O": {"neighbours_Å": "3 Al at 1.81", "Bader_charge": -1.75}}}, {"distance_Å": 3.44, "binding_energy_eV": {"r²SCAN": 0.001, "PBEsol": -0.004, "RPBE": -0.01}, "of_which_the_corrections_eV": {"for_images": -0.005, "r²SCAN's_to_the_densest_mesh": 0.06}, "r²SCAN": {"shared_neighbours": 2, "host's_largest_move_Å": 0.18, "Mo": {"neighbours_Å": "2 Al at 2.74, 3 Al at 2.75, 2 Al at 2.77, 2 Al at 2.78, 3 Al at 2.79", "off_its_site_Å": 0.06, "Bader_charge": -2.15}, "O": {"neighbours_Å": "1 Al at 1.84, 1 Al at 1.86, 2 Al at 1.87", "Bader_charge": -1.86}}}, {"distance_Å": 4.31, "binding_energy_eV": {"r²SCAN": 0.051, "PBEsol": 0.047, "RPBE": 0.042}, "of_which_the_corrections_eV": {"for_images": -0.005, "r²SCAN's_to_the_densest_mesh": 0.075}, "r²SCAN": {"shared_neighbours": 1, "host's_largest_move_Å": 0.17, "Mo": {"neighbours_Å": "1 Al at 2.69, 3 Al at 2.76, 4 Al at 2.77, 4 Al at 2.78", "off_its_site_Å": 0.01, "Bader_charge": -2.11}, "O": {"neighbours_Å": "1 Al at 1.86, 3 Al at 1.87", "Bader_charge": -1.86}}}], "greatest_binding_energy_of_these_eV": {"r²SCAN": 0.051, "PBEsol": 0.047, "RPBE": 0.042}, "the_methods'_agreement": {"the_closest_form": "repels in r²SCAN, PBEsol and RPBE", "each_method's_lowest_form": "attracts in r²SCAN, PBEsol and RPBE", "methods_that_prefer_another_form_than_r²SCAN's_by_over_0.02_eV": "none"}, "pairing_constant": {"about": "The number of pairs over the product of the lone guests' numbers, all three counted per host atom, in a dilute solution at equilibrium. It's summed over the listed forms that bind, each by its number of orientations, and has no vibrational or magnetic entropy, so it's good only to an order of magnitude at best. It's less sure where a lone guest rattles on its site, as F does in Cu, whose 24 orientations could as well count as one. The guests may not move fast enough to reach it.", "log10_at_100_°C": {"r²SCAN": 1.9, "PBEsol": 1.7, "RPBE": 1.6}, "log10_at_400_°C": {"r²SCAN": 1.6, "PBEsol": 1.4, "RPBE": 1.4}}, "atoms_near_r²SCAN's_lowest_pair_Å": "Mo 0.00 0.00 0.00; O -2.96 -1.00 -2.96; Al -1.90 0.10 -1.90; Al -1.89 -2.07 -4.06; Al -4.06 -2.07 -1.89; Al -4.06 0.06 -4.06; Al 1.96 1.95 0.01; Al 1.95 -0.01 1.95; Al 0.01 1.95 1.96; Al 1.95 -1.96 0.00; Al 0.00 -1.96 1.95; Al -1.95 0.00 1.97; Al 1.97 0.00 -1.95; Al -1.96 -1.97 0.02; Al 0.02 -1.97 -1.96; Al -1.95 1.98 0.03; Al 0.03 1.98 -1.95; Al -1.97 -4.00 -1.97; Al -1.97 1.99 -3.98; Al -3.98 1.99 -1.97; Al -4.02 -0.01 0.02; Al 0.02 -0.01 -4.02; Al -3.98 -4.01 -3.98; Al -1.99 -0.01 -6.00; Al -6.00 -0.01 -1.99; Al -3.98 -2.01 -6.00; Al -6.00 -2.01 -3.98", "doubts": ["Some of these results are doubtful; see the notes after them."], "notes_on_the_results": {"doubts": ["At 3.44 and 4.31 Å, the correction to the densest mesh is over half the size of r²SCAN's binding energy, and a denser one could change it again. The methods share that mesh, so their agreement doesn't test it."]}, "run_times": ["a reference's energy against its size, by r²SCAN in VASP (1 atoms): 53 s on 32 vCPUs (AMD EPYC).", "a reference's energy against its size, by PBEsol in VASP (1 atoms): 31 s on 32 vCPUs (AMD EPYC).", "a reference's energy against its size, by RPBE in VASP (1 atoms): 35 s on 32 vCPUs (AMD EPYC).", "a relaxation by r²SCAN at the quick settings, in VASP, 15 runs (108 to 109 atoms): 159 to 1,770 s each on 32 vCPUs (AMD EPYC, Intel Xeon).", "the strained host, for its stiffness, by r²SCAN in VASP, 6 runs (1 atoms): 191 to 357 s each on 32 vCPUs (AMD EPYC).", "tests of the perfect cell for a distortion and a moment, by r²SCAN in VASP (108 atoms): 1,274 s on 32 vCPUs (AMD EPYC).", "a single point by r²SCAN at the final settings, and on a denser mesh with its density held, in VASP, 12 runs (108 to 109 atoms): 702 to 5,135 s each on 32 vCPUs (AMD EPYC, Intel Xeon).", "a search with the learned potential PET-MAD, 6 runs: 44 to 151 s each on 8 vCPUs (AMD EPYC, Intel Xeon).", "a single point by PBEsol at the final settings, in VASP, 8 runs (108 to 109 atoms): 220 to 1,985 s each on 32 vCPUs (AMD EPYC, Intel Xeon).", "a single point by RPBE at the final settings, in VASP, 8 runs (108 to 109 atoms): 316 to 3,191 s each on 32 vCPUs (AMD EPYC, Intel Xeon)."]}